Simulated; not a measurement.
{"formula": "SrV4O10", "space_group": "P-1", "property": "Bader charges", "method": {"name": "r²SCAN+U (U = 1 eV on V), with Bader's analysis of the density", "program": "our DFT code", "known_error": "In our tests on over 100 crystals, our DFT code's and VASP's mean charges of an element differed by 0.01 e in the median, and by about 0.3 e at most, in perchlorates, where our DFT code's match a calculation with all the electrons."}, "notes": ["Sites are numbered by element in the order of the structure's list, and are given only where an element's atoms differ by 0.05 e or more.", "A Bader charge is not an oxidation state: in a salt it's usually smaller, and in an alloy it also counts how the atoms share the space.", "Our own script averages the atoms' charges, and gives any maximum of the density on a bond between two like atoms of a non-metal or metalloid to those atoms.", "The remaining notes are on the crystal's structure and ground state.", "r²SCAN+U can choose the wrong magnetic order, or give one to a crystal that really has none.", "A U can give moments to a compound with one d electron that really has none, as it does the metal SrVO₃, and VO₂, whose ions really pair."], "caution": "The crystal's structure or ground state is in some doubt; see the notes after the results.", "structure": {"cell": {"a": 6.156, "b": 7.34, "c": 8.948, "alpha": 89.87, "beta": 87.73, "gamma": 72.61}, "sites": [["Sr", "2i", 0.1813, 0.2065, 0.0157], ["V", "2i", 0.1188, 0.9655, 0.661], ["V", "2i", 0.1334, 0.471, 0.6604], ["V", "2i", 0.4579, 0.3808, 0.3394], ["V", "2i", 0.4737, 0.8871, 0.336], ["O", "2i", 0.0751, 0.4939, 0.8424], ["O", "2i", 0.0836, 0.9643, 0.8448], ["O", "2i", 0.1563, 0.9655, 0.397], ["O", "2i", 0.1743, 0.4531, 0.4094], ["O", "2i", 0.198, 0.1935, 0.646], ["O", "2i", 0.2044, 0.7052, 0.6292], ["O", "2i", 0.4344, 0.3631, 0.1625], ["O", "2i", 0.4506, 0.9186, 0.1544], ["O", "2i", 0.4697, 0.8777, 0.6019], ["O", "2i", 0.4703, 0.3875, 0.6326]], "relaxed_in": "r²SCAN+U (U = 1 eV on V)", "starting_structure": "a calculated one from the Materials Project"}, "values": {"mean_charges_e": {"Sr": 1.72, "V": 2.26, "O": -1.07}, "charges_of_unlike_sites_e": {"V1": 2.33, "V2": 2.2, "V3": 2.31, "V4": 2.19, "O1": -1.03, "O2": -1.0, "O3": -1.06, "O4": -1.1, "O5": -1.16, "O6": -1.13, "O7": -0.87, "O8": -1.02, "O9": -1.19, "O10": -1.19}, "mean_basin_volumes_Å3": {"Sr": 17.6, "V": 6.9, "O": 14.3}}, "ground_state": {"method": "r²SCAN+U", "program": "our DFT code", "energy_above_hull_meV_per_atom": 0, "magnetic_order": "ferromagnetic", "kind_of_order_is_decided_in_this_method": false}, "notes_on_the_results": {"notes": ["The basins leave out 2% of the cell, where the density is under 0.001 electrons per bohr³.", "The remaining notes are on the crystal's structure and ground state.", "The magnetic order is undecided, since the lowest states are too close to rank with confidence."]}, "run_times": {"this_property": ["Our DFT code, r²SCAN+U single point with Bader charges (30 atoms, 120 k-points, spin-polarised): 79 s on 16 vCPUs (AMD EPYC)."]}}